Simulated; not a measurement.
{"formula": "C7H7AgO3S", "space_group": "P2_1/c", "property": "Bader charges", "method": {"name": "r²SCAN+rVV10, with Bader's analysis of the density", "program": "our DFT code", "known_error": "In our tests on over 100 crystals, our DFT code's and VASP's mean charges of an element differed by 0.01 e in the median, and by about 0.3 e at most, in perchlorates, where our DFT code's match a calculation with all the electrons."}, "notes": ["Sites are numbered by element in the order of the structure's list, and are given only where an element's atoms differ by 0.05 e or more.", "A Bader charge is not an oxidation state: in a salt it's usually smaller, and in an alloy it also counts how the atoms share the space.", "Our own script averages the atoms' charges, and gives any maximum of the density on a bond between two like atoms of a non-metal or metalloid to those atoms.", "The remaining notes are on the crystal's structure and ground state.", "r²SCAN+rVV10 puts Cu's and Ag's filled d levels too high, so such a compound's gap is typically 0.6 to 1.1 eV too narrow, and can close."], "structure": {"cell": {"a": 15.261, "b": 5.862, "c": 8.46, "beta": 94.48}, "sites": [["Ag", "4e", 0.0354, 0.1243, 0.2983], ["H", "4e", 0.1639, 0.0837, 0.59], ["H", "4e", 0.2794, 0.5627, 0.3169], ["H", "4e", 0.2911, 0.1701, 0.0609], ["H", "4e", 0.4073, 0.6874, 0.785], ["H", "4e", 0.4255, 0.1736, 0.7778], ["H", "4e", 0.4384, 0.117, 0.9828], ["H", "4e", 0.4966, 0.1546, 0.4018], ["C", "4e", 0.2145, 0.6926, 0.956], ["C", "4e", 0.217, 0.0236, 0.5233], ["C", "4e", 0.283, 0.7299, 0.3712], ["C", "4e", 0.2894, 0.1623, 0.5064], ["C", "4e", 0.3543, 0.6283, 0.8531], ["C", "4e", 0.3585, 0.09, 0.4199], ["C", "4e", 0.434, 0.2461, 0.3951], ["O", "4e", 0.0456, 0.7154, 0.9791], ["O", "4e", 0.1154, 0.0193, 0.8388], ["O", "4e", 0.1385, 0.5081, 0.6283], ["S", "4e", 0.1226, 0.6304, 0.4782]], "relaxed_in": "r²SCAN+rVV10", "starting_structure": "a measured one from the Crystallography Open Database"}, "values": {"mean_charges_e": {"Ag": 0.76, "H": 0.05, "C": -0.05, "O": -1.38, "S": 3.34}, "charges_of_unlike_sites_e": {"H1": 0.12, "H2": 0.08, "H3": 0.07, "H4": 0.04, "H5": 0.03, "H6": 0.02, "H7": 0.02, "C1": -0.19, "C2": -0.01, "C3": -0.01, "C4": -0.03, "C5": -0.04, "C6": -0.02, "C7": -0.03}, "mean_basin_volumes_Å3": {"Ag": 18.3, "H": 6.7, "C": 10.7, "O": 14.5, "S": 5.1}}, "ground_state": {"method": "r²SCAN+rVV10", "program": "our DFT code", "energy_above_hull_meV_per_atom": 230, "magnetic_order": "none"}, "notes_on_the_results": {"notes": ["The remaining notes are on the crystal's structure and ground state.", "Its volume ends 5% smaller than in the measured structure from which it began. The calculation leaves out thermal and zero-point expansion."]}, "run_times": {"this_property": ["Our DFT code, r²SCAN+rVV10 single point with Bader charges (76 atoms, 60 k-points): 55 s on 16 vCPUs (AMD EPYC)."]}}